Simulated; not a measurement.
{"formula": "ZnAl2GeN4", "space_group": "I-42m", "property": "vacancy", "of": {"defect": "Ge vacancy", "charge": 0}, "method": {"name": "r²SCAN supercell, relaxed in a fixed cell", "program": "dft", "known_error": "In 25 pure metals the vacancy's energy was 0.3 eV from the measured one on average and up to 1.1 eV off, and five vacancies other than O's in compounds with a gap were 0.2 to 1.1 eV too low; no alloy or metallic compound was checked, and of magnetic compounds only two oxides, whose O vacancies were 0.3 and 0.9 eV too high."}, "notes": ["Those differ slightly, which adds to the error of any difference between the runs, and can by itself fail a check.", "It is in a supercell of 96 atoms that repeats every 10.4 Å.", "In the compound the chemical potential of Ge is at most its element's, and wherever it is lower, the vacancy costs less by as much.", "Only the neutral defect was calculated, though in a crystal with a gap a charged one may cost less.", "The remaining notes are on the crystal's structure and ground state.", "The gap in r²SCAN is typically 20 to 30% too narrow, by our tests."], "caution": "Some of these results are doubtful; see the notes after them.", "values": {"formation_energy_with_its_atom_put_in_its_element_eV": 8.35, "the_same_with_no_atom_moved_eV": 9.33, "element_as": "Ge (space group Fd-3m)", "change_of_net_moment_muB": 0.0}, "structure": {"cell": {"a": 4.462, "c": 8.725}, "sites": [["Zn", "2a", 0, 0, 0], ["Al", "4d", 0, 0.5, 0.25], ["Ge", "2b", 0, 0, 0.5], ["N", "8i", 0.2334, 0.2334, 0.3693]], "relaxed_in": "r²SCAN", "starting_structure": "a calculated one from the Alexandria database"}, "ground_state": {"method": "r²SCAN", "program": "dft", "energy_above_hull_meV_per_atom": 9, "magnetic_order": "none"}, "notes_on_the_results": {"notes": ["Relaxing moves the nearest atoms: 4 N by 0.25 Å outwards.", "Some of its spins oppose each other, with up to 0.6 μB on one atom. The crystal's gap in r²SCAN is 3.37 eV, and the vacancy leaves 2.0 empty states in it, about 1.4 eV above the valence band, and 2.0 empty states in it, about 2.1 eV above the valence band.", "Many real oxides, nitrides and halides trap a hole on one or two anions beside a cation's vacancy, and a functional without exact exchange tends to spread it. So such a vacancy's empty levels may lie much deeper in the gap, and nothing here shows that it is a shallow acceptor.", "A learned potential (PET-OMat) gave DFT its first guess. It also pushed the atoms around this vacancy to look for other minima, and the lowest that it reached in that way led DFT to a higher form. Five further starting structures for DFT had a new bond or two between the vacancy's anions, or one anion moved into the empty site. Those gave no clearly lower form. The potential also relaxed nearby atoms of other elements into the empty site. Only its lowest result was a further starting structure for DFT, with one Al moved in from 3.1 Å away. That gave no clearly lower form. No run began with a new bond between the anions around the site that the Al left, which might lower the form with the moved Al. Also relaxed: the same site from a starting structure with another element's atom in the empty site, 0.14 eV higher (its largest move is Al's 3.17 Å and its shortest new contact is Al–N at 1.86 Å); the same site from a pushed guess, 0.68 eV higher (its largest move is N's 0.86 Å, its shortest new contact is N–N at 1.40 Å and its highest filled level lies about 1.2 eV above the valence band); the same site from a starting structure with an anion in the empty site, 0.90 eV higher (its largest move is N's 2.04 Å, its shortest new contact is N–N at 1.54 Å and its highest filled level lies about 1.5 eV above the valence band); the same site from a starting structure with bonded anions, 2.18 eV higher; the same site from a starting structure with bonded anions, 2.50 eV higher."]}, "run_times": {"this_property": ["The learned potential PET-OMat, relaxations of a supercell with a vacancy (95 atoms, 1 defect position): 32 s on 16 vCPUs (Intel Xeon).", "r²SCAN relaxation in a fixed cell, 14 runs (8 k-points): from 29 s (96 atoms, 4 steps) to 79 s (95 atoms, 10 steps) on 16 vCPUs (AMD EPYC), summing to 12 min.", "r²SCAN single point, 16 runs (95 atoms, spin-polarised): from 35 s to 2.5 min (both of those: 8 k-points) on 16 vCPUs (AMD EPYC), summing to 16 min.", "r²SCAN single point, 7 runs: from 4 s (8 atoms, 96 k-points) to 7.5 min (95 atoms, 8 k-points, spin-polarised) on 4 vCPUs, summing to 26 min.", "r²SCAN single point (95 atoms, 18 k-points, spin-polarised): 76 s on 16 vCPUs (Intel Xeon).", "r²SCAN single point, 4 runs (95 atoms, 8 k-points, spin-polarised): 3.8 to 4.9 min each on 16 vCPUs (AMD EPYC), summing to 17 min.", "r²SCAN relaxation in a fixed cell, 2 runs (95 atoms, 8 k-points, 5 steps): 1.8 min (spin-polarised) and 3.8 min on 16 vCPUs (Intel Xeon).", "Together these used 16 vCPU-hours.", "Its runs, timed or not, include those on the perfect crystal, but not any shared ones behind its element's energy.", "Besides those, the learned potential PET-OMat, relaxations with an atom of another element moved into the empty site: 21 min on 16 vCPUs (AMD EPYC), for 64 vacancies at once."]}}